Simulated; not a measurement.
{"property": "adsorption energy", "adsorbate": "CF4", "adsorbate_name": "carbon tetrafluoride", "adsorbate_formula": "CF4", "surface": "bare hexagonal La₂O₃(0001)", "series": ["Adsorption of the fluoromethanes on bare hexagonal La₂O₃(0001), changing the number of F", "Adsorption of the fluorocarbons on bare hexagonal La₂O₃(0001), changing the carbon frame", "Adsorption of compounds of C on bare hexagonal La₂O₃(0001), changing the ligands", "Adsorption of CF4 on bare oxides, changing the oxide"], "definition": "The energy of the slab with one adsorbate, less those of the relaxed clean slab and the free adsorbate, so that a negative one means binding. It has no zero-point, thermal or spin–orbit term.", "method": "Plane-wave PAW DFT, with a dipole correction and Gaussian smearing of 0.01 eV, extrapolated to none. r²SCAN+rVV10 relaxed the slabs at a cutoff of 570 eV with the Γ point. rev-vdW-DF2, RPBE-D3, HSE06-D3 and ωB97M-V are self-consistent single points on those structures, at 510 eV (570 for ωB97M-V). D3 is the dftd3 library's, with zero damping for RPBE and Becke–Johnson damping for HSE06. The free adsorbate is in a box, at Γ. The DFT code's cutoffs are the middle of a smooth edge, and its single points have its search for lower electronic states. The slab's runs have no spin, and that with the adsorbate was tested for a magnetic state.", "slab": "The slab was cut from the bulk crystal, with 2 layers of five planes, of which the lowest is held. Its back is bare and relaxed. Its cell has 54 O and 36 La, and one adsorbate on one side, which is 0.83 per nm².", "search": "The learned potential PET-MAD with D3 and another learned potential proposed poses from 208 starts and 48 further moves. DFT took a few steps in 10 trials, and went on to relax 4. The search was for the whole molecule, and didn't look for its reactions, whose products may lie much lower. Starts were put in contact, so a barrier may lie between the gas and a structure here.", "known_errors": "Against 25 measured energies of small molecules on bare MgO, TiO₂ and ZnO, r²SCAN+rVV10 passed our check. It missed them by 0.12 eV on average (20% of their mean), always binding too strongly, and changes between like cases by 0.08 eV (23%). The other methods' errors in the energies were 9% in rev-vdW-DF2, 17% in RPBE-D3, 24% in HSE06-D3 and 19% in ωB97M-V. None of those adsorbates had F, so this case counts as unchecked. In 76 adsorptions of molecules on silicon and, less often, its oxide and nitride, mostly weak ones, the mean differences from our values corrected to CCSD(T) were 8% (0.05 eV) for r²SCAN+rVV10, 10% for rev-vdW-DF2, 12% for ωB97M-V, 15% for RPBE-D3 and 17% for HSE06-D3. In 70 random cases, two searches that were at least as thorough as this one differed by over 0.05 eV in five (by up to 1.2 eV, or about 50%), and in a sixth only one of them found a minimum with the molecule whole. So a lower structure is missed in a few per cent or more. In 25 cases, 1.3 to 2 times the area moved the energy by 0.02 eV on average (1%), and 0.19 at most. In 27 cases on nine crystalline faces, a slab half as thick again moved it by 0.01 eV on average (1%) and 0.08 at most, but on rutile TiO₂(110) the thickness moved it by up to 0.3 eV (12%).", "adsorption_energy_eV": {"r²SCAN+rVV10": -0.29, "rev-vdW-DF2": -0.18, "RPBE-D3": -0.12, "HSE06-D3": -0.24, "ωB97M-V": -0.27}, "agreement": "The 5 functionals agree on the sign. They span 0.17 eV, or 59% of r²SCAN+rVV10's value.", "in_r²SCAN+rVV10": {"geometry": {"about": "A bond here is a distance within 0.4 Å of the sum of two covalent radii, or 0.3 Å with H.", "binding": "1 of its F is bonded to 1 La of the surface.", "bonds_to_the_surface": {"adsorbate F (which had bonds to 1 C) to surface La (which had bonds to 6 O)": {"ang": [2.96], "bond_index_ICOBI": [0.09]}}, "height_of_its_lowest_F_over_the_outermost_O_ang": 2.3, "its_most_changed_bonds_free_and_adsorbed_ang": {"C–F": [[1.324, 1.335], [1.324, 1.317], [1.324, 1.321], [1.324, 1.325]]}, "largest_move_in_the_slab_but_for_H_ang": {"O": 0.03}, "shortest_distance_to_its_periodic_images_ang": 9.86}, "parts_of_the_energy_eV": {"straining_the_slab": 0.0, "straining_the_adsorbate": 0.0, "joining_the_two_in_those_shapes": -0.29}, "rVV10's_term_within_the_whole_eV": -0.17, "bader_charges_e": {"net_on_the_adsorbate's_atoms": -0.03, "at_its_closest_bonds_before_and_after": {"adsorbate F (which had bonds to 1 C)": [-0.67, -0.68], "surface La (which had bonds to 6 O)": [2.09, 2.09]}}, "dipole_of_the_free_adsorbate_debye": 0.0, "shift_of_the_vacuum_level_on_adsorption_eV": -0.1, "vibrations": {"about": "Harmonic and unscaled. The slab is fixed. Modes against the surface are rough, and those under 100 cm⁻¹ aren't listed.", "free_per_cm": [1242, 1238, 1238, 901, 623, 623, 623, 429, 429], "adsorbed_per_cm": [1249, 1235, 1197, 897, 624, 620, 618, 432, 429], "change_of_zero_point_energy_on_adsorption_eV": 0.01}, "other_relaxed_structures": [{"binding": "Its F is near enough to the surface's La for a long or partial bond.", "closest_bonds": ["adsorbate F (which had bonds to 1 C) to surface La (which had bonds to 6 O), 3.13 Å"], "energy_from_the_same_zero_eV": -0.28}], "structure": {"about": "In Å, from the slab's nearest atom, with z along the outward normal.", "cell_ang": [[11.786, 0.0, 0.0], [-5.893, 10.207, 0.0], [0.0, 0.0, 27.0]], "adsorbate": ["C -1.49 -0.04 3.59", "F -0.33 0.09 2.94", "F -1.25 -0.57 4.77", "F -2.03 1.15 3.74", "F -2.30 -0.83 2.90"], "nearest_atoms_of_the_slab": ["La 0.00 0.00 0.00", "O -1.97 1.14 0.58", "O -3.94 -2.27 0.60", "O -0.01 -2.27 0.60", "La -3.94 0.00 0.00", "O 1.96 1.14 0.60", "La -1.97 -3.40 0.00", "La -1.97 3.41 -0.01", "O -1.97 -1.14 -1.50", "O -5.90 1.13 0.61"]}}, "orbital_levels_from_the_vacuum_eV": {"about": "A thin slab's edges differ from a thick crystal's, and may be those of either face. An empty level within 1.2 eV of the vacuum is left out.", "r²SCAN+rVV10": {"clean_slab_over_the_whole_zone": {"highest_filled": -5.74, "lowest_empty": -1.34}, "free_adsorbate": {"highest_filled": -10.92}, "clean_slab_on_the_mesh": {"highest_filled": -5.81, "lowest_empty": -1.34}, "with_the_adsorbate_on_the_mesh": {"highest_filled": -5.7, "lowest_empty": -1.24, "shares_of_those_on_the_adsorbate": [0.0, 0.0]}}, "HSE06": {"clean_slab_over_the_whole_zone": {"highest_filled": -6.36}, "free_adsorbate": {"highest_filled": -12.25}, "clean_slab_on_the_mesh": {"highest_filled": -6.44}, "with_the_adsorbate_on_the_mesh": {"highest_filled": -6.35, "shares_of_those_on_the_adsorbate": [0.0]}}}, "runs_below": "They are those on the slab with its adsorbate, and any that ran out of memory. The references' had like inputs, and are left out with their warnings. The first steps were stopped after six on purpose, which the DFT code can call a failure.", "run_times": ["relaxations with a learned potential, and not DFT (95 atoms): 19 s on one shared H100.", "search for poses with the learned potential PET-MAD-S 1.6.0 and D3 (95 atoms): 1,164 s on 16 vCPUs (AMD EPYC).", "r²SCAN+rVV10 first steps from several poses in the DFT code, 3 runs (95 atoms): 182 to 390 s each on 8 vCPUs (AMD EPYC, Intel Xeon).", "r²SCAN+rVV10 relaxation, 3 runs (95 atoms): 30 to 52 s each on 8 vCPUs (AMD EPYC, Intel Xeon).", "r²SCAN+rVV10 forces at displaced structures, for vibrations, in the DFT code (95 atoms): 1,728 s on 8 vCPUs (Intel Xeon).", "r²SCAN+rVV10 single point, 3 runs (95 atoms): 111 to 189 s each on 8 vCPUs (AMD EPYC, Intel Xeon).", "rev-vdW-DF2 and RPBE single points (95 atoms): 56 s on 8 vCPUs (Intel Xeon).", "HSE06 single point (95 atoms): 705 s on 8 vCPUs (Intel Xeon).", "ωB97M-V single point (95 atoms): 1,534 s on 8 vCPUs (Intel Xeon)."]}